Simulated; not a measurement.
{"formula": "Ca2PdCu", "space_group": "P2_1/m", "property": "orbital make-up of the electronic states", "method": {"name": "r²SCAN, with Löwdin's projections of the states", "program": "our DFT code", "known_error": "In our tests on 61 crystals, our DFT code and VASP agreed within 0.05 eV on a centre and 1 point on a share nine times in ten, but another choice of orbitals often changes a share by 10 to 60% of itself, and typically moves a centre by 0.1 eV, or by 0.3 for an early metal's d and 0.7 for a metal's p."}, "notes": ["Our DFT code projects the states on free atoms' orbitals, made orthogonal by Löwdin's method, and our own script averages over energy, so counts and shares are approximate.", "A shell's centre is the mean energy of the middle 80% of its filled states, over all its element's atoms, and its marks are the means around their 10% and 90% points. Its count includes its share of the bonds, so a formally empty shell has one too.", "Energies are from the Fermi level, and states are counted down to −12 eV. A shell may have gaps between its marks, so its centre is a mean and needn't be a level. Weight in a distant band can pull a mark far out, and the centre too.", "Densities of states are of both spins, and are converged to about 5%, except beside narrow peaks and in dips. Those at the Fermi level are averaged over about 0.1 eV, so beside a steep edge they take in its tail.", "The empty d shell of Ca is projected on for the shares, and not for the counts.", "The d shell of Ca is wide enough to take in part of the neighbours' states, so its weight at the Fermi level can be too high."], "caution": "Some of these results are doubtful; see the notes after them.", "structure": {"cell": {"a": 5.776, "b": 4.26, "c": 8.164, "beta": 110.72}, "sites": [["Ca", "2e", 0.2151, 0.25, 0.4311], ["Ca", "2e", 0.2205, 0.25, 0.9279], ["Pd", "2e", 0.6291, 0.25, 0.2822], ["Cu", "2e", 0.633, 0.25, 0.783]], "relaxed_in": "r²SCAN", "starting_structure": "a calculated one from the Open Quantum Materials Database"}, "values": {"filled_shells": {"Pd 4d": {"electrons_per_atom": 9.7, "centre_eV": -2.99, "lower_mark_eV": -3.8, "upper_mark_eV": -2.0}, "Cu 3d": {"electrons_per_atom": 9.9, "centre_eV": -2.83, "lower_mark_eV": -3.6, "upper_mark_eV": -2.1}}, "states_at_the_fermi_level_per_eV_per_atom": 0.37, "mean_states_per_eV_per_atom_in_ranges_from_the_fermi_level": {"−1.5 to 0 eV": 0.39, "−0.3 to 0 eV": 0.43, "0 to 0.3 eV": 0.37, "0 to 1.5 eV": 0.62}, "shares_at_the_fermi_level_percent": {"Ca 3d": 38, "Pd 4d": 6, "Cu 3d": 3, "the rest": 54}, "states_at_the_fermi_level_per_eV_per_atom_of_its_element": {"Ca 3d": 0.28, "Pd 4d": 0.085, "Cu 3d": 0.041}}, "ground_state": {"method": "r²SCAN", "program": "our DFT code", "energy_above_hull_meV_per_atom": 8, "magnetic_order": "none"}, "notes_on_the_results": {"notes": ["Within 1.5 eV of the Fermi level the density of states, per eV and atom and averaged over about 0.1 eV, is highest (0.91) at +1.45 eV. Within 1.5 eV of the Fermi level it is lowest (0.22) at −0.55 eV.", "The rest of the states lies in shells that aren't named, such as most elements' outer s, or in no orbital, as between the atoms. At the Fermi level it is so large that the named shells are a poor description. Most metals' empty p shells aren't projected on, so their neighbours' counts and shares take in part of that weight."]}, "run_times": {"this_property": ["Our DFT code, r²SCAN single point with density of states, 2 runs (8 atoms, 280 k-points, 1,728-point k-mesh for the density of states): 32 to 38 s each on 16 vCPUs (AMD EPYC).", "Of these, the runs added for the analysis of the shells (methods run: r²SCAN) used 8.5 vCPU-minutes.", "Of these, the runs added for the analysis of the Fermi level (methods run: r²SCAN) used 10 vCPU-minutes.", "A calculation may also rest on runs that weren't added for it."]}}